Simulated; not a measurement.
{"formula": "CaNbO3", "space_group": "R3c", "property": "optical response and colour of a metal", "method": {"name": "r²SCAN", "program": "dft", "known_error": "In our tests on 21 metals, its reflectance near 633 nm missed the measured one by 4 percentage points in the median, but by 19 to 28 in copper, TiN and AuAl₂, and in an earlier test by 38 in VN."}, "notes": ["The spectrum is that of independent particles, without local fields or spin–orbit coupling. The free electrons' damping isn't calculated, but taken as 0.1 eV. The transitions between bands are smeared by 0.1 eV, and their lifetimes, which would smooth peaks and dips, are left out.", "A reflectance is a flat surface's at normal incidence, and the colour is that of its mirror reflection in daylight. They and ε are means over polarisations. The film is free-standing and has that mean ε, and the sunlight is AM1.5G. The sphere is far smaller than the wavelength, and a value for a range is a mean over photon energy. The dip is the lowest clear local minimum from 390 to 750 nm, and its place is only rough.", "These are the figures of the magnetic order that is given, and can change much with that order. The plasma energy and colour can be far off if the moments are false.", "The lowest plasmon is taken as the first energy at which ε₁ rises through zero with an ε₂ under 2, or under 5 if that zero is sharp. The strongest peak of energy loss can lie far higher.", "The remaining notes are on the crystal's structure and ground state.", "Without a U, r²SCAN can turn an insulating oxide or halide with moments into a metal.", "r²SCAN can give a metal moments that are too large, or that the real one lacks, and can choose the wrong order."], "caution": "The crystal's structure or ground state is in some doubt; see the notes after the results.", "structure": {"cell": {"a": 5.6, "c": 13.708}, "sites": [["Ca", "6a", 0, 0, 0], ["Nb", "6a", 0, 0, 0.2358], ["O", "18b", 0.0898, 0.3376, 0.3162]], "relaxed_in": "r²SCAN", "starting_structure": "a calculated one from the Open Quantum Materials Database"}, "values": {"unscreened_plasma_energy_of_free_electrons_eV": 4.11, "least_unscreened_plasma_energy_over_polarisations_eV": 4.06, "polarisation_of_plasmon_and_onset": "none, as they are those of the mean ε", "lowest_plasmon_eV": 2.07, "interband_onset_eV": null, "width_of_clear_window_above_plasmon_eV": 2.8, "reflectance_percent": {"450 nm": 6, "550 nm": 3, "633 nm": 36, "650 nm": 43}, "permittivity_at_633_nm": {"ε1": -0.54, "ε2": 0.82}, "dip_in_reflectance": {"wavelength_nm": 520, "reflectance_percent": 1}, "interband_ε2": {"0.5 eV": 2.8, "0.75 eV": 1.7, "1 eV": 1.8, "1.25 eV": 1.4, "1.5 eV": 1.1, "2 eV": 0.56, "3 eV": 0.69, "5 eV": 1.5}, "plasmonic_quality_−ε1/ε2_at_633_nm": 0.66, "colour_CIELAB": {"L*": 36, "a*": 50, "b*": 13, "C*": 52}, "sunlight_absorbed_by_an_opaque_piece_percent": 50, "daylight_through_a_10_nm_film_percent": 94, "width_of_hyperbolic_range_eV": 0.0, "absorption_of_a_small_sphere_in_water_um2_per_um3": {"400 to 700 nm": 8.9, "700 to 1350 nm": 43}, "mean_interband_ε2_from_800_to_2500_nm": 1.6}, "ground_state": {"method": "r²SCAN", "program": "dft", "energy_above_hull_meV_per_atom": 84, "magnetic_order": "ferromagnetic", "kind_of_order_is_decided_in_this_method": false}, "notes_on_the_results": {"notes": ["The free electrons' plasma energy is 4.11 eV (4.1 across c and 4.2 along c). With the transitions between bands, the lowest plasmon lies at 2.07 eV, where the mean ε₁ rises through zero and ε₂, with the free electrons' part, is 0.69. By axis, the lowest plasmons are: 2.04 eV across c and 2.14 eV along c.", "Up to 8 eV, the mean ε₂ of the transitions between bands has local peaks of 0.86 at 3.5 eV and 6.2 at 6.1 eV. It is already over 1 at 0.3 eV, the lowest energy that is looked at, so no onset is given. But it falls under 1 higher up. Counting only energies below 5 eV, it stays there longest from 1.57 eV, and that stretch ends at 4.87 eV. It stays under 1 from the plasmon up to 4.87 eV, which is a clear window of 2.80 eV.", "At 633 nm, by axis, ε is −0.36 + 0.86i across c and −0.89 + 0.74i along c. Depending on the polarisation, it reflects 29% across c and 49% along c, a contrast of 21 points by the unrounded values.", "Between 0.5 and 5 eV, a small sphere of it in water absorbs with its most prominent peak at 1.57 eV, where its cross-section for each volume is 105 μm² per μm³ and ε is −3.8 + 1.4i for the polarisation that absorbs most. The sphere's plasmon needs ε₁ near −3.5 and a small ε₂.", "From 2.04 eV to 2.13 eV, ε₁ is negative for one polarisation and positive for another. But to count as hyperbolic it has to be larger in size than ε₂ in both, and no such range is 0.05 eV wide. Within that stretch it comes nearest at 2.09 eV, where ε is 0.24 + 0.70i across c and −0.23 + 0.59i along c.", "The remaining notes are on the crystal's structure and ground state.", "Another structure of this formula, one from the Materials Project in space group Pnma, lies 23 meV per atom below the crystal.", "The magnetic order is undecided, since a rougher run with opposed spins, which are slight within the atomic spheres, ended near or below parallel spins and wasn't followed up."]}, "run_times": {"this_property": ["r²SCAN single point with independent-particle optics (10 atoms, 9×9×9 k-mesh, 103 bands, k·p interpolation between the k-points, spin-polarised): 57 s on 16 vCPUs (AMD EPYC)."]}}